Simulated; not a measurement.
{"formula": "FePd4In", "space_group": "C2/m", "property": "magnetic moments under pressure", "method": {"name": "r²SCAN, from cells of slightly less and more volume with the shape and atoms relaxed, at 0 K", "program": "dft", "known_error": "In our tests of r²SCAN on three strongly magnetic metals, the net moment's fall with pressure was within 12% of the measured one in two of them, but three times too small in YFe₂, and in 29 crystals whose d ln m/d ln V was 1 or more, another meta-GGA found no magnetic order in half, and typically differed by a factor of two in the rest."}, "notes": ["The remaining notes are on the crystal's structure and ground state.", "r²SCAN puts the magnetic metals Cr, Fe and Co too low in energy beside many of their compounds, so one that has been made can seem unstable, most of all where that element is among its competing phases.", "r²SCAN can give a metal moments that are too large, or that the real one lacks, and can choose the wrong order."], "structure": {"cell": {"a": 4.711, "b": 8.596, "c": 4.686, "beta": 104.01}, "sites": [["Fe", "2a", 0, 0, 0], ["Pd", "4g", 0, 0.3352, 0], ["Pd", "4h", 0, 0.1603, 0.5], ["In", "2d", 0, 0.5, 0.5]], "relaxed_in": "r²SCAN", "starting_structure": "a calculated one from the Alexandria database"}, "values": {"log_moment_slope_with_log_volume": 0.13, "hydrostatic_bulk_modulus_GPa": 161}, "ground_state": {"method": "r²SCAN", "program": "dft", "energy_above_hull_meV_per_atom": 75, "magnetic_order": "ferromagnetic"}, "notes_on_the_results": {"notes": ["With 2% less and more volume (steps of 0.02 in ln V), and the shape and atoms relaxed, in the same magnetic order, the pressure changes by +3.39 and −3.04 GPa, which is a bulk modulus of 161 GPa. Each 1% of volume changes a by 0.25%, b by 0.43% and c by 0.23%, and the angles too.", "The integral of the spin density's size, which is 0.72 μB per atom, changes by −0.31% when squeezed and by +0.21% when stretched, so d ln m/d ln V is 0.13. The net moment changes by −0.014 and +0.011 μB per formula unit."]}, "run_times": {"this_property": ["r²SCAN relaxation in a fixed cell, 9 runs (6 atoms, 972 k-points, spin-polarised): from 14 s (1 step) to 60 s (3 steps) on 16 vCPUs, summing to 5.2 min."]}}